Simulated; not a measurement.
{"formula": "NiTeSe", "space_group": "Pmn2_1", "property": "orbital make-up of the electronic states", "method": {"name": "r²SCAN, with Löwdin's projections of the states", "program": "our DFT code", "known_error": "In our tests on 61 crystals, our DFT code and VASP agreed within 0.05 eV on a centre and 1 point on a share nine times in ten, but another choice of orbitals often changes a share by 10 to 60% of itself, and typically moves a centre by 0.1 eV, or by 0.3 for an early metal's d and 0.7 for a metal's p."}, "notes": ["Our DFT code projects the states on free atoms' orbitals, made orthogonal by Löwdin's method, and our own script averages over energy, so counts and shares are approximate.", "A shell's centre is the mean energy of the middle 80% of its filled states, over all its element's atoms, and its marks are the means around their 10% and 90% points. Its count includes its share of the bonds, so a formally empty shell has one too.", "Energies are from the Fermi level, and states are counted down to −12 eV, or −17 for Te 5s, Te 5p and Se 4p. A shell may have gaps between its marks, so its centre is a mean and needn't be a level. Weight in a distant band can pull a mark far out, and the centre too.", "Densities of states are of both spins, and are converged to about 5%, except beside narrow peaks and in dips. Those at the Fermi level are averaged over about 0.1 eV, so beside a steep edge they take in its tail.", "The rest of the states lies in shells that aren't named, such as most elements' outer s, or in no orbital, as between the atoms. Most metals' empty p shells aren't projected on, so their neighbours' counts and shares take in part of that weight.", "These states are calculated without spin–orbit coupling, which would split Se 4p and Te 5p.", "The remaining notes are on the crystal's structure and ground state.", "A non-collinear magnetic order, of which none was calculated, may be lower."], "caution": "The crystal's structure or ground state is in some doubt; see the notes after the results.", "values": {"filled_shells": {"Ni 3d": {"electrons_per_atom": 8.7, "centre_eV": -2.84, "lower_mark_eV": -4.6, "upper_mark_eV": -1.6}, "Te 5s": {"electrons_per_atom": 1.9, "centre_eV": -12.18, "lower_mark_eV": -14.7, "upper_mark_eV": -7.9}, "Te 5p": {"electrons_per_atom": 4.1, "centre_eV": -4.14, "lower_mark_eV": -7.1, "upper_mark_eV": -1.2}, "Se 4p": {"electrons_per_atom": 4.5, "centre_eV": -4.23, "lower_mark_eV": -6.7, "upper_mark_eV": -1.6}}, "states_at_the_fermi_level_per_eV_per_atom": 0.073, "mean_states_per_eV_per_atom_in_ranges_from_the_fermi_level": {"−1.5 to 0 eV": 0.42, "−0.3 to 0 eV": 0.055, "0 to 0.3 eV": 0.61, "0 to 1.5 eV": 0.67}, "shares_at_the_fermi_level_percent": {"Ni 3d": 54, "Te 5p": 21, "Se 4p": 17, "Te 5s": 2, "the rest": 5}, "states_at_the_fermi_level_per_eV_per_atom_of_its_element": {"Ni 3d": 0.12, "Te 5s": 0.004, "Te 5p": 0.046, "Se 4p": 0.038}}, "structure": {"cell": {"a": 3.876, "b": 5.199, "c": 6.267}, "sites": [["Ni", "2a", 0, 0.2345, 0], ["Te", "2a", 0, 0.4526, 0.3785], ["Se", "2a", 0, 0.0467, 0.6249]], "relaxed_in": "r²SCAN", "starting_structure": "a calculated one from the Alexandria database"}, "ground_state": {"method": "r²SCAN", "program": "our DFT code", "energy_above_hull_meV_per_atom": 47, "magnetic_order": "antiferromagnetic"}, "notes_on_the_results": {"notes": ["Within 1.5 eV of the Fermi level the density of states, per eV and atom and averaged over about 0.1 eV, is highest (0.86) at +0.25 eV. Within 1.5 eV of the Fermi level it is lowest (0.047) at −0.10 eV.", "The remaining notes are on the crystal's structure and ground state.", "Another structure of this formula, one from the Materials Project in space group P3m1, lies 39 meV per atom below the crystal.", "Only some starts reach its moments, and DFT often gives such a metal moments that the real one lacks, so this one's may not be real.", "In its magnetic order, a distortion strains the crystal by up to 0.5% and shifts atoms by up to 0.05 Å, which is averaged out in the structure that is given.", "The ground state's bands, in r²SCAN, touch or overlap only slightly, and that functional can close a real gap.", "Spin–orbit coupling takes the ground state's density of states at the Fermi level from 0.07 to 0.11 per eV per atom."]}, "run_times": {"this_property": ["Our DFT code, r²SCAN single point with density of states (12 atoms, 210 k-points, 1,287-point k-mesh for the density of states, spin-polarised): 3.2 min on 16 vCPUs (Intel Xeon)."]}}